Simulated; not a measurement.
{"material": "amorphous SiO₂/largely crystalline HfO₂ with an oxide layer of 50% Al and 50% Eu", "family": "dipole layers between amorphous silica and largely crystalline hafnia", "design": {"dopant": "Eu", "codopant": "Al", "share": 50}, "added_cations_1e14_per_cm2": {"Al": 3.63, "Eu": 3.63}, "method": "Learned potentials made this structure. NEP89 quenched the two films, and PET-MAD relaxed them, and then, with every mass set to 25 u, melted the middle of the stack at 5000 K, held it at 3200 K for 4.5 ps, cooled it to 1400 K in 9 ps and then to 100 K, and relaxed it. r²SCAN in VASP at 420 eV (PAW, Γ point, dipole correction) then relaxed it for up to 12 steps, towards 0.12 eV/Å. Atoms tagged 0 stayed where the potentials put them, and those tagged 2 moved as one body. A threshold shift is the vacuum step of a blank, which is the same stack with a layer of HfO₂, less this stack's. The learned potential is poor for open 4f shells, so it melted Y in place of Eu, and only the DFT relaxation tells the two apart. There Eu is trivalent, with its 4f electrons held in the core, so their levels are left out of the gap. Our DFT code has no PAW file of Eu, Gd or Yb with 4f in the core, so VASP calculated these cells. The undoped ones are our DFT code's.", "check_against_measurements": "This method missed its check: for six elements, differences between mean shifts were 0.32 V off, where 0.25 was allowed and predicting no change gives 0.44. That supports a large change's direction, and not its size. The other quantities are unchecked. Measured with Al alone, in other stacks: +40 mV for each 10¹⁴/cm² (Suarez-Segovia et al., IEEE Electron Device Letters), and +0.12 V for 0.56 nm of its oxide (Zheng et al., IEEE Transactions on Electron Devices, 2022). No measured shift was compared for Eu.", "limits": "There is no silicon channel, gate metal or fixed charge, and the layer was put at the interface by hand. The potentials have no explicit long-range electrostatics. PET-MAD's energies favour large dipoles more than r²SCAN's do, so it probably exaggerates differences between layers. The slab's free faces can set its gap. The melt's height is fixed by an assumed volume for each oxide, which the added thickness mostly repeats.", "note": "This is one small glass. Its step scatters from glass to glass by 0.6 to 1.2 V, depending on the layer, so only the mean of many is a prediction. A state's shares are of its weight inside VASP's PAW spheres, and another division would give other shares.", "zero_of_the_shifts": "The blank only adds HfO₂ to HfO₂, which should shift nothing, yet its vacuum step lies 0.26 ± 0.05 V from that of the stack with no layer, for an unknown cause. So the zero of these shifts is unsure by about that much, and those from the blank were mostly more negative than the measured ones. This layer's mean shift is negative from the blank and positive from the stack with no layer, so the calculation doesn't show which way it moves a threshold.", "threshold_shift_of_all_cells_V": {"mean": -0.202, "standard_error": 0.072, "cells": 128, "mean_from_the_stack_with_no_layer": 0.062}, "r2SCAN": {"vacuum_step_hafnia_less_silica_eV": -1.803, "slab_gap_eV": 3.695, "highest_filled_state_shares": {"Si": 0.01, "O": 0.94, "Hf": 0.01, "Al": 0.0, "Eu": 0.05}, "lowest_empty_state_shares": {"Si": 0.0, "O": 0.14, "Hf": 0.86, "Al": 0.0, "Eu": 0.0}, "threshold_shift_V": -0.03, "largest_force_left_eV_per_angstrom": 0.119, "dopants": {"Al": {"effective_coordination_number": 4.28, "oxygen_bond_angstrom": 1.802, "share_of_its_oxygens_on_Si": 0.29, "share_of_its_oxygens_on_Hf": 0.64}, "Eu": {"effective_coordination_number": 5.14, "oxygen_bond_angstrom": 2.312, "share_of_its_oxygens_on_Si": 0.55, "share_of_its_oxygens_on_Hf": 0.55}}, "Si_O_Si_bridges": 41, "oxygens_on_one_Si": 14, "O_O_bonds": 0}, "structure_from_the_learned_potentials": {"cell_angstrom": [10.5, 10.5, 29.0], "elements": "Si O O O O Si O Si O O O O O O O O Si O O O O Si Si O Si Si Si Si O O O O O O O O O Si O O O Si Si O O O Si O Si Si Si Si O O Si O O O O O O O Si Si O O Si Si O Si O O Hf O O O Hf O O Hf O Hf Hf Hf O O O Hf Hf Hf O O O O O O O O O O O Hf O Hf Hf O O O Hf Hf O Hf O Hf O O O O O Hf Hf O O O O O Hf O O O O Hf Hf O Hf O O O O O O O Hf Hf O O O O Al O Al O Eu Al O Eu O O Eu Al Eu O O O", "tags": "11111001100110100000000001110111011111111100100110011011011010110000000121211111112121121212121212212222112111111121222221222111221221112222122211111111111111111111", "positions_angstrom": [[2.546, 9.826, 10.978], [6.254, 3.249, 11.129], [8.036, 8.925, 13.266], [4.238, 6.586, 10.709], [3.962, 10.384, 10.41], [8.188, 0.898, 6.878], [1.486, 5.811, 5.23], [4.548, 10.443, 12.899], [2.23, 8.295, 10.745], [5.612, 6.841, 7.226], [10.018, 4.666, 8.489], [8.559, 3.598, 10.128], [9.788, 4.379, 13.136], [2.063, 1.444, 7.85], [8.663, 8.889, 10.585], [3.98, 1.221, 5.901], [5.26, 0.381, 6.472], [0.76, 6.857, 7.545], [5.217, 0.581, 8.072], [10.128, 4.132, 5.982], [8.543, 2.496, 7.205], [6.962, 6.324, 8.025], [1.515, 7.2, 6.139], [6.756, 0.891, 6.066], [4.861, 9.972, 9.18], [2.65, 6.716, 10.792], [9.358, 2.234, 10.544], [8.543, 9.46, 14.745], [9.312, 0.175, 5.904], [4.457, 5.152, 13.313], [7.349, 5.665, 11.453], [2.221, 6.295, 12.313], [3.102, 7.544, 6.352], [0.012, 9.433, 12.385], [5.626, 0.891, 12.172], [10.007, 8.796, 15.091], [6.259, 9.428, 9.819], [0.462, 3.266, 12.973], [1.466, 0.174, 10.189], [10.157, 1.569, 9.27], [6.514, 5.232, 9.171], [6.823, 2.019, 12.053], [1.259, 4.335, 5.943], [4.125, 8.691, 8.487], [1.71, 5.853, 9.751], [7.865, 5.227, 7.159], [2.407, 1.551, 6.219], [9.438, 6.962, 12.427], [9.023, 5.8, 13.532], [0.943, 5.465, 8.366], [9.067, 4.085, 7.238], [7.76, 9.148, 9.25], [7.218, 2.532, 13.548], [0.387, 9.993, 7.769], [9.203, 8.55, 12.108], [4.912, 8.841, 13.08], [1.448, 0.438, 5.523], [8.139, 1.38, 11.275], [2.009, 3.787, 12.834], [7.754, 7.709, 8.458], [0.045, 2.442, 11.645], [8.077, 10.421, 8.224], [7.184, 4.447, 10.451], [2.819, 5.142, 13.272], [0.643, 8.482, 5.586], [5.111, 9.277, 6.147], [0.287, 9.986, 6.146], [4.492, 8.036, 7.03], [2.027, 2.975, 5.486], [0.948, 0.635, 8.77], [1.867, 4.512, 7.446], [1.658, 3.014, 16.749], [8.414, 9.822, 22.232], [7.444, 5.726, 13.968], [4.534, 9.815, 23.718], [2.285, 5.497, 14.777], [9.865, 1.104, 19.645], [8.445, 2.62, 19.875], [6.01, 0.512, 18.312], [0.814, 7.133, 15.56], [6.29, 8.282, 18.532], [2.064, 9.82, 17.685], [0.58, 1.06, 23.329], [7.579, 9.762, 17.893], [7.299, 1.073, 21.949], [8.531, 6.549, 20.077], [5.806, 6.061, 19.492], [5.831, 1.068, 23.342], [4.225, 8.642, 15.123], [3.171, 6.306, 22.238], [3.39, 2.795, 20.134], [1.725, 9.808, 23.756], [7.41, 4.789, 17.438], [4.534, 6.31, 23.72], [1.049, 0.448, 16.343], [1.726, 6.305, 23.757], [0.75, 2.346, 19.194], [6.979, 6.322, 23.77], [1.729, 2.807, 23.756], [6.715, 2.214, 16.188], [4.584, 4.565, 21.754], [0.582, 8.058, 23.333], [4.58, 1.063, 21.757], [0.581, 4.558, 23.332], [2.035, 6.457, 18.549], [5.755, 3.004, 18.964], [4.537, 2.817, 23.711], [1.328, 5.646, 16.897], [7.671, 2.818, 17.967], [9.984, 8.193, 19.601], [4.149, 3.669, 15.909], [4.657, 1.146, 19.626], [0.684, 6.665, 19.841], [7.486, 6.521, 18.475], [9.827, 1.072, 21.745], [0.708, 9.919, 19.296], [9.831, 8.067, 21.749], [4.584, 8.058, 21.76], [9.784, 9.822, 23.703], [5.83, 4.568, 23.344], [8.417, 6.321, 22.238], [9.791, 6.152, 14.922], [7.302, 8.07, 21.952], [6.98, 2.819, 23.764], [6.976, 9.819, 23.762], [3.849, 9.829, 20.059], [4.594, 4.497, 19.681], [8.586, 9.785, 20.038], [2.053, 1.058, 21.941], [9.785, 6.316, 23.711], [3.063, 4.503, 18.273], [8.415, 2.822, 22.234], [3.17, 9.809, 22.239], [8.752, 0.912, 17.923], [4.678, 7.95, 19.662], [8.79, 8.041, 17.945], [9.828, 4.57, 21.748], [2.057, 8.057, 21.948], [7.301, 4.575, 21.954], [2.053, 4.558, 21.943], [3.427, 6.282, 20.149], [9.787, 2.818, 23.705], [5.832, 8.065, 23.347], [3.169, 2.81, 22.234], [3.875, 9.836, 16.672], [3.239, 1.313, 18.153], [7.399, 9.394, 15.911], [2.261, 8.448, 14.815], [0.353, 2.117, 16.021], [5.065, 6.947, 15.574], [2.562, 4.444, 16.253], [8.935, 0.539, 14.6], [5.717, 6.721, 12.244], [2.242, 2.804, 18.502], [9.21, 2.768, 16.192], [0.912, 10.302, 14.064], [2.862, 10.39, 12.513], [0.576, 2.175, 14.219], [5.844, 4.95, 15.203], [8.068, 2.024, 15.006], [4.648, 1.5, 16.301], [4.434, 0.364, 14.457], [3.287, 7.996, 18.271], [0.97, 8.082, 17.423]]}, "structure_after_r2SCAN": {"cell_angstrom": [10.5, 10.5, 29.0], "elements": "Si O O O O Si O Si O O O O O O O O Si O O O O Si Si O Si Si Si Si O O O O O O O O O Si O O O Si Si O O O Si O Si Si Si Si O O Si O O O O O O O Si Si O O Si Si O Si O O Hf O O O Hf O O Hf O Hf Hf Hf O O O Hf Hf Hf O O O O O O O O O O O Hf O Hf Hf O O O Hf Hf O Hf O Hf O O O O O Hf Hf O O O O O Hf O O O O Hf Hf O Hf O O O O O O O Hf Hf O O O O Al O Al O Eu Al O Eu O O Eu Al Eu O O O", "tags": "11111001100110100000000001110111011111111100100110011011011010110000000121211111112121121212121212212222112111111121222221222111221221112222122211111111111111111111", "positions_angstrom": [[2.546, 9.875, 10.96], [6.184, 3.18, 11.018], [7.902, 9.179, 13.263], [4.163, 6.578, 10.708], [3.953, 10.433, 10.384], [8.188, 0.898, 6.878], [1.486, 5.811, 5.23], [4.508, 10.47, 12.941], [2.222, 8.356, 10.666], [5.612, 6.841, 7.226], [10.018, 4.666, 8.489], [8.504, 3.569, 10.053], [9.628, 4.54, 13.12], [2.063, 1.444, 7.85], [8.628, 8.979, 10.576], [3.98, 1.221, 5.901], [5.26, 0.381, 6.472], [0.76, 6.857, 7.545], [5.217, 0.581, 8.072], [10.128, 4.132, 5.982], [8.543, 2.496, 7.205], [6.962, 6.324, 8.025], [1.515, 7.2, 6.139], [6.756, 0.891, 6.066], [4.861, 9.972, 9.18], [2.582, 6.766, 10.779], [9.337, 2.251, 10.534], [8.349, 9.733, 14.758], [9.312, 0.175, 5.904], [4.288, 5.398, 13.417], [7.336, 5.516, 11.552], [2.093, 6.477, 12.312], [3.102, 7.544, 6.352], [-0.094, 9.552, 12.402], [5.624, 0.852, 12.193], [9.792, 9.034, 15.116], [6.243, 9.41, 9.82], [0.324, 3.454, 12.979], [1.449, 0.219, 10.207], [10.152, 1.572, 9.28], [6.514, 5.284, 9.206], [6.775, 2.021, 12.018], [1.259, 4.335, 5.943], [4.125, 8.691, 8.487], [1.664, 5.863, 9.766], [7.865, 5.227, 7.159], [2.407, 1.551, 6.219], [9.201, 7.122, 12.422], [8.824, 5.941, 13.509], [0.943, 5.465, 8.366], [9.067, 4.085, 7.238], [7.744, 9.159, 9.233], [7.097, 2.644, 13.478], [0.387, 9.993, 7.769], [9.068, 8.717, 12.13], [4.803, 8.87, 13.216], [1.448, 0.438, 5.523], [8.135, 1.393, 11.297], [1.87, 3.998, 12.902], [7.754, 7.709, 8.458], [-0.011, 2.582, 11.651], [8.077, 10.421, 8.224], [7.144, 4.4, 10.438], [2.652, 5.372, 13.341], [0.643, 8.482, 5.586], [5.111, 9.277, 6.147], [0.287, 9.986, 6.146], [4.492, 8.036, 7.03], [2.027, 2.975, 5.486], [0.948, 0.635, 8.77], [1.867, 4.512, 7.446], [1.354, 3.303, 16.778], [8.08, 10.169, 22.199], [7.259, 5.92, 14.017], [4.199, 10.162, 23.685], [2.062, 5.771, 14.815], [9.547, 1.426, 19.629], [8.124, 2.942, 19.872], [5.717, 0.904, 18.258], [0.558, 7.393, 15.579], [5.985, 8.675, 18.594], [1.776, 10.101, 17.735], [0.245, 1.408, 23.296], [7.274, 10.097, 17.903], [6.965, 1.42, 21.916], [8.155, 6.911, 20.064], [5.437, 6.405, 19.393], [5.497, 1.415, 23.309], [4.014, 8.831, 15.23], [2.837, 6.653, 22.205], [3.077, 3.128, 20.119], [1.39, 10.155, 23.723], [7.13, 5.107, 17.484], [4.199, 6.657, 23.686], [0.784, 0.717, 16.398], [1.392, 6.653, 23.723], [0.446, 2.654, 19.23], [6.644, 6.669, 23.737], [1.394, 3.154, 23.722], [6.459, 2.621, 16.133], [4.249, 4.913, 21.721], [0.247, 8.406, 23.3], [4.245, 1.41, 21.724], [0.246, 4.906, 23.299], [1.686, 6.766, 18.566], [5.438, 3.352, 18.967], [4.202, 3.165, 23.678], [1.004, 5.929, 16.922], [7.344, 3.131, 17.985], [9.663, 8.523, 19.578], [3.838, 3.956, 15.96], [4.338, 1.484, 19.601], [0.317, 6.977, 19.836], [7.146, 6.883, 18.455], [9.492, 1.42, 21.712], [0.369, 10.239, 19.317], [9.497, 8.414, 21.716], [4.25, 8.405, 21.727], [9.45, 10.169, 23.67], [5.496, 4.915, 23.311], [8.082, 6.669, 22.204], [9.624, 6.351, 14.873], [6.967, 8.417, 21.919], [6.645, 3.167, 23.731], [6.642, 10.167, 23.728], [3.521, 10.165, 20.011], [4.261, 4.836, 19.662], [8.256, 10.123, 20.01], [1.718, 1.406, 21.908], [9.451, 6.664, 23.678], [2.74, 4.82, 18.279], [8.081, 3.17, 22.2], [2.835, 10.156, 22.206], [8.432, 1.252, 17.92], [4.346, 8.268, 19.641], [8.464, 8.374, 17.935], [9.494, 4.917, 21.715], [1.723, 8.404, 21.915], [6.967, 4.922, 21.92], [1.719, 4.905, 21.91], [3.089, 6.609, 20.144], [9.453, 3.165, 23.672], [5.498, 8.413, 23.314], [2.835, 3.157, 22.201], [3.537, 10.111, 16.682], [2.922, 1.617, 18.17], [7.175, 9.704, 15.913], [2.066, 8.627, 14.874], [0.09, 2.372, 16.02], [4.862, 7.209, 15.869], [2.26, 4.737, 16.296], [8.761, 0.804, 14.65], [5.696, 6.788, 12.224], [1.927, 3.111, 18.511], [8.971, 3.061, 16.175], [0.801, 10.529, 14.056], [2.841, 10.433, 12.495], [0.413, 2.397, 14.244], [5.658, 5.182, 15.378], [7.858, 2.293, 15.009], [4.368, 1.78, 16.272], [4.333, 0.464, 14.473], [2.974, 8.276, 18.264], [0.66, 8.373, 17.471]]}, "run_times": ["melt and quench of 2 cells with the learned potential PET-MAD, 64 runs (164 atoms): 2,429 to 6,359 s each on 4 vCPUs (AMD EPYC, Intel Xeon).", "r²SCAN relaxation in VASP, 128 runs (164 atoms): 1,006 to 4,947 s each on 16 vCPUs (AMD EPYC, Intel Xeon).", "HSE06 single point in VASP, 4 runs (164 atoms): 1,212 to 1,855 s each on 16 vCPUs (AMD EPYC)."]}